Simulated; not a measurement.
{"formula": "YIrAl", "space_group": "Pnma", "property": "pair of antisites", "of": {"defect": "Al and Y on each other's sites", "charge": 0}, "method": {"name": "r²SCAN supercell, relaxed in a fixed cell", "program": "dft", "known_error": "It wasn't checked against measurement; in our tests larger cells changed it by up to 0.52 eV, and may change it by more where the two atoms aren't neighbours or leave their sites."}, "notes": ["Two nearby atoms of unlike elements, from among Al, Ir and Y, were exchanged in a supercell of 48 atoms that repeats every 10.5 Å, and all atoms were relaxed in the fixed cell.", "The values leave out spin–orbit coupling."], "values": {"energy_to_exchange_two_nearby_atoms_eV": 2.19}, "structure": {"cell": {"a": 6.872, "b": 4.218, "c": 7.904}, "sites": [["Y", "4c", 0.0313, 0.25, 0.1794], ["Ir", "4c", 0.27, 0.25, 0.8794], ["Al", "4c", 0.1386, 0.25, 0.5603]], "relaxed_in": "r²SCAN", "starting_structure": "a calculated one from the Materials Cloud three-dimensional crystals database, as copied in the data set Massive Atomic Diversity"}, "ground_state": {"method": "r²SCAN", "program": "dft", "energy_above_hull_meV_per_atom": 0, "magnetic_order": "none"}, "notes_on_the_results": {"notes": ["The cheapest pair that stays exchanged is Al–Y (3.30 Å), whose exchange takes 2.19 eV.", "The mean distance to the atoms that were nearest to each site goes from 2.63 to 2.75 Å with Y on Al's site (4 Ir) and from 3.03 to 2.99 Å with Al on Y's site (5 Ir and 3 Al, which end at 2.59 to 3.31 Å). Those atoms are each site's nearest before the swap, and needn't be so afterwards.", "A learned potential (PET-OMat) gave DFT its first guesses, and found no other low minimum by pushing the atoms around this pair, leaving aside any in which it goes back. Also relaxed: Al–Y (3.24 Å), 0.05 eV higher; Al–Y (3.17 Å), 0.07 eV higher; Al–Y (3.10 Å), 0.16 eV higher; Al–Ir (2.62 Å), 0.23 eV higher; Al–Ir (2.58 Å), 0.26 eV higher; Al–Ir (2.68 Å), 0.37 eV higher; Ir–Y (3.92 Å), 4.52 eV higher. Part of that comparison is only on the relaxation's coarser k-points. Ir–Y (2.88 Å), Ir–Y (2.97 Å) and Ir–Y (2.99 Å) don't count, since on relaxing one of the two atoms goes back to its own site."]}, "run_times": {"this_property": ["The learned potential PET-OMat, relaxations of a supercell with an antisite pair, 2 runs (48 atoms): 22 s (10 defect positions) and 24 s (1 defect position) on 16 vCPUs (Intel Xeon).", "r²SCAN relaxation in a fixed cell, 13 runs (48 atoms, 16 k-points): from 18 s (4 steps) to 1.9 min (14 steps) on 16 vCPUs (AMD EPYC), summing to 10 min.", "r²SCAN single point, 27 runs: from 12 s (12 atoms, 768 k-points) to 3.5 min (48 atoms, 192 k-points) on 16 vCPUs (AMD EPYC), summing to 31 min.", "r²SCAN single point (12 atoms, 64 k-points): 12 s on 4 vCPUs (AMD EPYC).", "Together these used 11 vCPU-hours.", "Its runs, timed or not, include those on the perfect crystal."]}}